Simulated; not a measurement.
{"formula": "BaClF", "space_group": "P4/nmm", "property": "the elastic constants, and the bulk, shear and Young's moduli", "method": {"name": "small strains, starting from the crystal as relaxed in BLYP", "program": "our DFT code", "run_in": "BLYP", "as_run": ["Our DFT code strained the relaxed crystal, in BLYP."], "in_general": "The cell is strained slightly along each independent direction, its atoms are relaxed, and the elastic constants are read from the stresses, in the ground state's own method and magnetic order. The moduli are Hill's means for a dense polycrystal at 0 K. They say how a perfect crystal gives at first, and nothing of when it yields or breaks. Our DFT code, VASP or ABINIT gives the forces and stresses, and our own scripts fit the constants to them. Outside our DFT code they also relax the atoms, and they correct VASP's stress for its cutoff."}, "notes": ["Our DFT code strained the relaxed crystal, in BLYP."], "values": {"bulk_modulus_in_GPa": 37, "shear_modulus_in_GPa": 17, "Young's_modulus_in_GPa": 43}, "structure": {"origin_choice": 2, "cell": {"a": 4.497, "c": 7.459}, "sites": [["Ba", "2c", 0.25, 0.25, 0.2027], ["Cl", "2c", 0.25, 0.25, 0.6466], ["F", "2a", 0.75, 0.25, 0]], "relaxed_in": "BLYP", "starting_structure": "a measured one from the Crystallography Open Database"}, "notes_on_the_results": {"notes": ["Elastic constants in GPa (atoms relaxed under strains of about 1%, x along a and y in the plane of a and b): C₁₁ = 63.5, C₁₂ = 20.3, C₁₃ = 29.5, C₃₃ = 51.9, C₄₄ = 16.7, C₆₆ = 18.2.", "A polycrystal, by Hill's mean: bulk modulus 37.5 GPa, shear modulus 16.6 GPa, Young's modulus 43.5 GPa, Poisson's ratio 0.31."]}, "run_times": {"this_calculation": ["Our DFT code, BLYP relaxation in a fixed cell for the elastic constants, 5 runs (6 atoms, 128 k-points): from 3 s (1 step) to 14 s (5 steps) on 4 vCPUs (AMD EPYC), summing to 45 s."]}}